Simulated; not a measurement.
{"formula": "V2CoPt3", "space_group": "Cmmm", "property": "plasma frequency and Fermi velocity", "method": {"name": "r²SCAN", "program": "The DFT code and BoltzTraP2 26.3.1", "known_error": "In our tests on 28 metals, its plasma frequencies missed the measured ones by 13% in the median and were mostly too high, most of all in the magnets Fe and FeSn, at 1.7 and 2.6 times the measured."}, "notes": ["BoltzTraP2 interpolated the bands from 3888 irreducible k-points. The sums over the Fermi surface are at 300 K, without spin–orbit coupling. The plasma frequency is Drude's, unscreened. All electrons are taken to have one mean free path λ, which isn't calculated. Correlations that make electrons heavier are left out.", "These are the figures of the magnetic order that is given, and can change much with that order.", "The remaining notes are on the crystal's structure and ground state.", "r²SCAN puts the magnetic metals Cr, Fe and Co too low in energy beside many of their compounds, so one that has been made can seem unstable, most of all where that element is among its competing phases.", "r²SCAN can give a metal moments that are too large, or that the real one lacks, and can choose the wrong order.", "r²SCAN's large moments on V made several metals' volumes over 5% too large in our tests."], "values": {"plasma_frequency_eV": 3.12, "rms_fermi_velocity_1e5_m_per_s": 2.73, "resistivity_times_mean_free_path_1e-16_ohm_m2": 15.2, "lowest_plasma_frequency_eV": 1.72, "highest_plasma_frequency_eV": 3.9, "resistivity_times_mean_free_path_along_best_axis_1e-16_ohm_m2": 9.54, "resistivity_times_mean_free_path_along_worst_axis_1e-16_ohm_m2": 49.4}, "structure": {"cell": {"a": 3.833, "b": 11.501, "c": 3.812}, "sites": [["V", "4i", 0, 0.3367, 0], ["Co", "2a", 0, 0, 0], ["Pt", "2c", 0.5, 0, 0.5], ["Pt", "4j", 0, 0.1658, 0.5]], "relaxed_in": "r²SCAN", "starting_structure": "a calculated one from the Alexandria database"}, "ground_state": {"method": "r²SCAN", "program": "dft", "energy_above_hull_meV_per_atom": 56, "magnetic_order": "antiferromagnetic"}, "notes_on_the_results": {"notes": ["The plasma frequency is 3.90 eV along c, 3.33 along a and 1.72 along b, with a root mean square of 3.12. On their own k-mesh, these sums have 0.70 states per eV and atom at the Fermi level.", "The resistivity times λ is 9.54 × 10⁻¹⁶ Ω m² along c, 13.8 along a and 49.4 along b, with a harmonic mean of 15.2."]}, "run_times": {"this_property": ["r²SCAN single point with band energies, 21 runs (12 atoms, 486 k-points, spin-polarised): from 23 s (bands at 90 k-points) to 2.1 min (bands at 355 k-points) on 16 vCPUs, summing to 16 min.", "BoltzTraP2, band interpolation and Boltzmann transport, 4 runs (12 atoms, 26 bands): from 5 s (90 irreducible k-points) to 12 s (1,421 irreducible k-points) on 4 vCPUs (AMD EPYC), summing to 31 s.", "BoltzTraP2, band interpolation and Boltzmann transport (12 atoms, 26 bands, 3,888 irreducible k-points): 1.9 min on 32 vCPUs (AMD EPYC).", "Together these used 5.4 vCPU-hours."]}}